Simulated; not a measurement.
{"material": "amorphous Si₇₅Zr₂₅ oxide", "nominal_atomic_percent": {"O": 66.67, "Si": 25.0, "Zr": 8.33}, "how_its_cells_were_made": "The learned potential PET-MAD-S 1.6 cooled 6 melts of about 100 atoms (starting temperature 4200 to 4500 K) at 92 to 99 K/ps, with its pressure corrected to DFT's, to 45% of their starting temperature, and then to 300 K in a few ps. VASP, in r²SCAN+rVV10 without spin, then relaxed each glass's atoms and volume at 0 K. Springs kept the hot anions from pairing. So fast a quench leaves more disorder than a real glass has, and the composition may really crystallise or unmix.", "cell": "Number 6 of 6. One cell's values scatter about the glass's.", "atoms_in_the_cell": {"O": 66, "Si": 25, "Zr": 8}, "structure": {"method": "A learned potential's quench, last relaxed in r²SCAN+rVV10 by our DFT code.", "cubic_cell_side_angstrom": 11.22, "positions_angstrom": {"O": [[6.71, 8.39, 4.75], [8.28, 2.4, 3.48], [5.35, 10.75, 4.19], [0.88, 8.8, 10.97], [7.2, 2.29, 7.11], [9.28, 2.61, 0.65], [7.79, 6.18, 0.6], [6.05, 5.88, 5.39], [10.03, 10.8, 1.13], [0.88, 3.82, 8.08], [8.22, 8.84, 0.48], [0.18, 10.24, 3.2], [9.98, 4.81, 3.59], [3.49, 6.22, 9.89], [5.58, 7.71, 10.51], [4.5, 2.66, 0.12], [1.07, 0.57, 1.21], [6.86, 9.34, 8.96], [9.05, 0.53, 7.7], [0.36, 10.35, 5.74], [9.09, 9.1, 7.72], [10.64, 4.24, 10.42], [5.09, 5.93, 2.98], [8.64, 6.58, 5.06], [10.76, 1.53, 3.1], [1.84, 8.71, 4.32], [2.11, 0.42, 10.05], [6.96, 3.73, 10.83], [7.2, 7.35, 7.14], [5.09, 10.29, 10.76], [8.86, 2.76, 9.12], [1.21, 1.12, 7.2], [3.19, 4.75, 6.95], [3.66, 4.64, 4.58], [9.46, 10.44, 10.03], [10.58, 5.15, 6.2], [4.32, 8.96, 8.59], [2.46, 0.06, 4.27], [4.8, 0.03, 7.33], [10.02, 2.73, 6.74], [2.53, 6.54, 3.28], [0.03, 6.9, 4.48], [3.01, 2.63, 2.87], [5.9, 1.61, 9.62], [3.81, 0.54, 1.62], [7.16, 4.2, 2.08], [5.18, 4.05, 8.93], [2.03, 3.63, 10.53], [1.34, 3.46, 5.57], [8.37, 7.28, 9.51], [4.46, 8.44, 3.37], [3.4, 2.45, 8.5], [10.14, 7.12, 0.2], [5.28, 5.38, 0.4], [0.59, 7.75, 2.1], [2.43, 9.98, 7.28], [1.17, 6.01, 0.19], [0.05, 10.37, 8.39], [7.49, 0.17, 0.54], [3.93, 2.36, 5.79], [0.7, 3.55, 1.43], [4.49, 9.0, 5.97], [5.91, 1.73, 2.41], [5.95, 3.57, 4.21], [10.98, 1.6, 10.09], [3.74, 7.32, 1.12]], "Si": [[2.96, 3.72, 5.7], [7.17, 7.05, 5.54], [5.44, 9.12, 9.73], [4.03, 9.82, 7.27], [1.21, 7.44, 3.55], [9.61, 10.45, 8.39], [5.2, 5.01, 4.31], [5.62, 3.12, 10.18], [7.85, 8.22, 8.31], [6.81, 4.93, 0.69], [8.74, 2.15, 7.61], [0.09, 3.77, 6.64], [6.84, 2.9, 3.03], [8.6, 7.36, 11.1], [10.08, 5.84, 4.82], [8.66, 10.38, 0.29], [11.07, 0.24, 2.25], [0.45, 7.44, 0.54], [5.28, 9.18, 4.55], [1.27, 10.2, 4.39], [9.86, 2.79, 10.38], [1.06, 10.76, 7.11], [4.48, 6.67, 11.06], [0.78, 4.44, 0.07], [3.95, 7.06, 2.71]], "Zr": [[9.85, 3.16, 2.5], [5.2, 1.92, 7.53], [4.09, 1.04, 3.65], [0.53, 10.74, 10.68], [1.51, 2.0, 8.91], [3.19, 4.57, 8.84], [2.57, 2.18, 1.12], [5.54, 0.73, 0.46]]}}, "density": {"method": "The volume that VASP's r²SCAN+rVV10 gave after the learned potential's quench.", "known_error": "It was 4% from the measured density (root mean square) in 45 oxide glasses and dense films.", "g_per_cm3": 2.93}, "thermal_conductivity": {"method": "Calculated by the harmonic theory of Allen and Feldman, in r²SCAN+rVV10 without spin, by our plane-wave PAW DFT code. That relaxed the cell's atoms again at its volume, to 0.003 eV/Å, and found its force constants by perturbation theory, at 500 eV and Γ. They were interpolated to 4×4×4 wavevectors, with the long-ranged forces of the Born charges. A mode's diffusivity sums its couplings to the others by the heat flux, and we gave that sum's delta function a Gaussian's standard deviation of 1.4 meV, which is four spacings of the lower half of the modes. The modes have Bose–Einstein statistics, and the structure is frozen at every temperature. Anharmonicity, the long free paths of sound waves, any electrons' heat and a film's interfaces are left out.", "known_error": "It usually reads low, and it failed its check on films. For about 55 bulk oxide glasses at room temperature, it gave a median 0.8 of the measured value, and 0.65 to 1.1 for eight in ten. About a quarter of those were measured as diffusivities, which we multiplied by our own heat capacities. For 19 oxide and nitride films the median was 0.8 too, but that range was 0.5 to 1.6, and it predicted the changes between one laboratory's films no better than assuming none. In–Zn and In–Ga–Zn oxides read 0.45 to 0.75, and no oxide of Hf or Zr could be checked. Other temperatures are nearly unchecked, and the cold values can be much lower still, as Si₃N₄'s was at 100 K.", "at_300_k_w_per_m_k": 0.818, "along_x_y_and_z_at_300_k_w_per_m_k": [0.884, 0.794, 0.776], "by_temperature_w_per_m_k": {"100 K": 0.427, "150 K": 0.581, "200 K": 0.686, "250 K": 0.761, "300 K": 0.818, "400 K": 0.896, "500 K": 0.945, "600 K": 0.978}}, "dielectric_response": {"method": "Perturbation theory in r²SCAN+rVV10 by our DFT code, on a shifted 2×2×2 mesh, with the ions' part from the harmonic modes at Γ. One soft mode can dominate that part in a cell.", "known_error": "These weren't themselves checked against measurements. In 356 oxide cells both constants were a median 2% above those of a method in VASP, whose static constant erred by about 25% against measured oxides. That one was 1.6 to 1.8 times too high for five of nine films with much La or Zr, and only 0.4 to 0.6 of the four highest measured constants, those of Nb₂O₅, SrTa₂O₆, LaLuO₃ and a bismuth borate.", "electronic_dielectric_constant": 2.61, "static_dielectric_constant": 7.4, "mean_born_charges_e": {"O": -1.81, "Si": 3.38, "Zr": 4.35}}, "run_times": ["r²SCAN+rVV10 relaxation, perturbation theory with a field and Allen–Feldman sums in our DFT code (99 atoms): 433 s on 16 vCPUs (AMD EPYC)."]}